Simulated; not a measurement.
{"formula": "Cs3Tb2Br9", "space_group": "R-3c", "property": "electric field gradients and quadrupole couplings", "method": {"name": "r²SCAN+rVV10", "program": "our DFT code", "known_error": "In our tests on 74 crystals, 83 quadrupole couplings of various elements lay typically 10% from the measured ones, and within 25% four times in five, though small ones can be far off."}, "notes": ["The gradients are for atoms at rest. Vzz is the tensor's principal value of largest size. A coupling is the size of eQVzz/h, for the isotope's tabulated quadrupole moment Q (Stone, IAEA, INDC(NDS)-0833, 2021). A site's number counts its element's sites in the structure's order.", "Any hyperfine field from the 4f moments of Tb is left out.", "The remaining notes are on the crystal's structure and ground state.", "Tb is calculated as trivalent, with its 4f electrons held in the core, so their moment and levels are left out. Its PAW file is pslibrary's, regenerated with an added f projector that was set by agreement with VASP.", "The gap in r²SCAN+rVV10 is usually too narrow, but the 4f levels that are left out, above all Pr's and Tb's, can really lie inside a wide gap, and make the real one narrower still."], "structure": {"cell": {"a": 13.544, "c": 19.119}, "sites": [["Cs", "18e", 0.3375, 0, 0.25], ["Tb", "12c", 0, 0, 0.1485], ["Br", "18e", 0.8408, 0, 0.25], ["Br", "36f", 0.0067, 0.1812, 0.416]], "relaxed_in": "r²SCAN+rVV10", "starting_structure": "a measured one from the Crystallography Open Database"}, "values": {"sites": {"Cs": {"Vzz_1e21_V_per_m2": -1.71, "asymmetry": 0.16, "isotope": "133Cs", "quadrupole_coupling_size_MHz": 0.142, "highest_NQR_line_MHz": 0.03}, "Tb": {"Vzz_1e21_V_per_m2": null}, "Br1": {"Vzz_1e21_V_per_m2": -9.23, "asymmetry": 0.19, "Vzz_axis": "at right angles to c", "isotope": "79Br", "quadrupole_coupling_size_MHz": 68.9, "highest_NQR_line_MHz": 34.7}, "Br2": {"Vzz_1e21_V_per_m2": 6.0, "asymmetry": 0.62, "Vzz_axis": "towards a neighbouring Tb", "isotope": "79Br", "quadrupole_coupling_size_MHz": 44.8, "highest_NQR_line_MHz": 23.8}}}, "ground_state": {"method": "r²SCAN+rVV10", "program": "our DFT code", "energy_above_hull_meV_per_atom": 0, "magnetic_order_without_4f_moments": "none"}, "notes_on_the_results": {"notes": ["In 10²¹ V/m², Vzz comes out as +4.67 (asymmetry 0.00) at Tb. That isn't given as a value, since the 4f electrons are frozen as a round shell, which leaves out their own gradient.", "By Löwdin's projections, Br1's p orbital along the axis of Vzz holds 1.85 electrons, and the two across it 1.77 each on average; Br2's p orbital along the axis of Vzz holds 1.75 electrons, and the two across it 1.82 each on average. These counts move charge from anions to cations, so they compare only between sites with like neighbours, and to about 0.03 electron. In our tests an imbalance of under 0.2 electron followed the gradient poorly."]}, "run_times": {"this_property": ["Our DFT code, r²SCAN+rVV10 single point with electric field gradients (28 atoms, 50 k-points): 21 s on 16 vCPUs (AMD EPYC).", "Our DFT code, r²SCAN+rVV10 single point (28 atoms, 50 k-points): 28 s on 16 vCPUs (AMD EPYC).", "Together these used 13 vCPU-minutes."]}}